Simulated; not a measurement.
{"formula": "La2Cu15Al2", "space_group": "R-3m", "property": "optical response and colour of a metal", "method": {"name": "r²SCAN", "program": "dft", "known_error": "In our tests on 21 metals, its reflectance near 633 nm missed the measured one by 4 percentage points in the median, but by 19 to 28 in copper, TiN and AuAl₂, and in an earlier test by 38 in VN."}, "notes": ["The spectrum is that of independent particles, without local fields or spin–orbit coupling. The free electrons' damping isn't calculated, but taken as 0.1 eV. The transitions between bands are smeared by 0.1 eV, and their lifetimes, which would smooth peaks and dips, are left out.", "A reflectance is a flat surface's at normal incidence, and the colour is that of its mirror reflection in daylight. They and ε are means over polarisations. The film is free-standing and has that mean ε, and the sunlight is AM1.5G. The sphere is far smaller than the wavelength, and a value for a range is a mean over photon energy.", "r²SCAN puts the filled d bands of Cu too high, so any transitions from them begin too low, in a true metal by some tenths of an eV. r²SCAN misplaces the f levels of La, so the transitions from or to them are unreliable.", "The lowest plasmon is taken as the first energy at which ε₁ rises through zero with an ε₂ under 2, or under 5 if that zero is sharp. The strongest peak of energy loss can lie far higher. Over 8 eV ε₁ often grazes zero, so the plasmon can be many eV wide, and another zero could have counted. Its energy hasn't been tested against measurement."], "structure": {"cell": {"a": 8.61, "c": 12.73}, "sites": [["La", "6c", 0, 0, 0.3525], ["Cu", "9d", 0.5, 0, 0.5], ["Cu", "18f", 0.2885, 0, 0], ["Cu", "18h", 0.1629, 0.8371, 0.1796], ["Al", "6c", 0, 0, 0.1021]], "relaxed_in": "r²SCAN", "starting_structure": "a calculated one from the Alexandria database"}, "values": {"unscreened_plasma_energy_of_free_electrons_eV": 3.6, "least_unscreened_plasma_energy_over_polarisations_eV": 3.35, "polarisation_of_plasmon_and_onset": "along c", "lowest_plasmon_eV": 12.08, "interband_onset_eV": null, "reflectance_percent": {"450 nm": 55, "550 nm": 61, "633 nm": 68, "650 nm": 70}, "permittivity_at_633_nm": {"ε1": -11, "ε2": 12}, "interband_ε2": {"0.5 eV": 139, "0.75 eV": 85, "1 eV": 50, "1.25 eV": 30, "1.5 eV": 21, "2 eV": 12, "3 eV": 9.7, "5 eV": 7.0}, "plasmonic_quality_−ε1/ε2_at_633_nm": 0.89, "colour_CIELAB": {"L*": 83, "a*": 2, "b*": 6, "C*": 6}, "sunlight_absorbed_by_an_opaque_piece_percent": 28, "daylight_through_a_10_nm_film_percent": 32, "width_of_hyperbolic_range_eV": 0.0, "absorption_of_a_small_sphere_in_water_um2_per_um3": {"400 to 700 nm": 22, "700 to 1350 nm": 3.1}, "mean_interband_ε2_from_800_to_2500_nm": 58}, "ground_state": {"method": "r²SCAN", "program": "dft", "energy_above_hull_meV_per_atom": 48, "magnetic_order": "none"}, "notes_on_the_results": {"notes": ["The free electrons' plasma energy is 3.60 eV (3.3 across c and 4.0 along c). The plasmon is given for light polarised along c, where the crystal conducts best. With the transitions between bands, the lowest plasmon lies at 12.08 eV, where that polarisation's ε₁ rises through zero and ε₂, with the free electrons' part, is 1.3.", "For light polarised along c, the ε₂ of the transitions between bands is already over 1 at 0.3 eV, the lowest energy that is looked at, so no onset is given. A clear window, in which it stays under 1 just above the plasmon, is looked for only where the plasmon lies under 5 eV.", "At 633 nm, depending on the polarisation, it reflects 69% across c and 65% along c, a contrast of 4 points.", "The absorption of a small sphere of it in water has no strong, clear peak between 0.5 and 5 eV, but rises to 71 μm² per μm³ by 5 eV. The sphere's plasmon needs ε₁ near −3.5 and a small ε₂."]}, "run_times": {"this_property": ["r²SCAN single point with independent-particle optics (19 atoms, 200 k-points, 265 bands, k·p interpolation between the k-points): 5.8 min on 4 vCPUs (Intel Xeon)."]}}